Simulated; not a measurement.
{"formula": "SrMn2(PO4)2", "space_group": "P-1", "property": "electronic permittivity and Born charges", "method": {"name": "HSE06 perturbation theory, with the ions held, on the structure from r²SCAN+U (U = 1.7 eV on Mn), in its magnetic order", "program": "dft", "known_error": "In our tests of HSE06 on 15 magnetic insulators, beside four in which it gave no value or didn't finish, the electronic permittivity was typically 6% from the measured one, and no crystal's mean error was much over 10%, except in two compounds of Eu, whose values were 20 and 51% too high."}, "notes": ["The indices and the reflectance, at normal incidence, hold well below the gap and above the vibrations, and the polarisability is by Clausius and Mossotti's relation. A single permittivity is a mean over directions, and the single index and the reflectance follow from the mean electronic permittivity. The principal indices are listed lowest first, and the birefringence is their spread.", "Tensors have x along a and y in the plane of a and b, and a Born tensor is that of the atom at its site's listed position, with a row for each direction of the field. An element's sites are numbered in the structure's order.", "The structure's stability wasn't tested in HSE06.", "The remaining notes are on the crystal's structure and ground state.", "In our tests on oxides of divalent Mn or Ni, the gap in r²SCAN with a U was mostly too narrow, by up to 1.8 eV.", "r²SCAN+U can choose the wrong magnetic order, or give one to a crystal that really has none."], "values": {"electronic_permittivity": 2.76, "refractive_index": 1.66, "principal_refractive_indices": [1.655, 1.657, 1.67], "birefringence": 0.015, "reflectance_below_the_gap": 0.062, "electronic_polarisability_Å3_per_formula_unit": 15.2, "electronic_permittivity_tensor": [[2.75, -0.01, -0.01], [-0.01, 2.77, 0.02], [-0.01, 0.02, 2.75]], "born_charges_e": [{"site": "Sr1", "mean": 2.51, "tensor": [[2.64, -0.07, -0.04], [-0.07, 2.56, 0.1], [0, 0.18, 2.32]]}, {"site": "Sr2", "mean": 2.57, "tensor": [[2.36, 0.06, -0.05], [-0.14, 2.63, -0.13], [-0.02, -0.16, 2.72]]}, {"site": "Mn1", "mean": 2.32, "tensor": [[2.25, -0.03, 0.09], [0.03, 2.35, 0.18], [-0.13, -0.01, 2.37]]}, {"site": "Mn2", "mean": 2.46, "tensor": [[2.39, 0.2, -0.46], [0.17, 2.34, 0.13], [-0.26, 0.19, 2.63]]}, {"site": "Mn3", "mean": 2.43, "tensor": [[2.42, -0.37, -0.02], [-0.42, 2.56, 0.13], [0.24, -0.07, 2.32]]}, {"site": "Mn4", "mean": 2.32, "tensor": [[2.25, -0.07, 0.09], [0, 2.43, -0.03], [-0.11, 0.16, 2.29]]}, {"site": "P1", "mean": 3.45, "tensor": [[3.45, -0.01, -0.05], [0.16, 3.7, -0.03], [-0.27, -0.02, 3.21]]}, {"site": "P2", "mean": 3.45, "tensor": [[3.64, 0.02, 0.23], [-0.12, 3.4, -0.02], [0.2, 0.16, 3.31]]}, {"site": "P3", "mean": 3.46, "tensor": [[3.2, -0.14, 0.24], [0.04, 3.48, -0.03], [0.24, -0.02, 3.72]]}, {"site": "P4", "mean": 3.45, "tensor": [[3.71, 0.16, -0.18], [0.18, 3.21, 0.09], [-0.14, 0.03, 3.43]]}, {"site": "O1", "mean": -1.8, "tensor": [[-1.47, -0.07, -0.14], [-0.02, -2.44, -0.52], [-0.12, -0.58, -1.5]]}, {"site": "O2", "mean": -1.83, "tensor": [[-2.27, 0.56, -0.09], [0.59, -1.78, 0.16], [-0.11, 0.13, -1.45]]}, {"site": "O3", "mean": -1.82, "tensor": [[-1.61, -0.09, -0.13], [-0.09, -1.65, 0.42], [-0.1, 0.36, -2.21]]}, {"site": "O4", "mean": -1.71, "tensor": [[-2.49, 0.19, -0.05], [0.1, -1.36, -0.1], [-0.03, -0.1, -1.27]]}, {"site": "O5", "mean": -1.75, "tensor": [[-1.39, 0, -0.54], [0.02, -1.22, -0.2], [-0.46, -0.23, -2.65]]}, {"site": "O6", "mean": -1.74, "tensor": [[-1.43, 0.37, 0.5], [0.37, -1.73, -0.21], [0.54, -0.22, -2.05]]}, {"site": "O7", "mean": -1.8, "tensor": [[-1.3, -0.57, 0.17], [-0.59, -2.58, -0.05], [0.24, 0.07, -1.53]]}, {"site": "O8", "mean": -1.73, "tensor": [[-2.14, -0.35, 0.23], [-0.32, -1.42, 0.31], [0.19, 0.26, -1.63]]}, {"site": "O9", "mean": -1.83, "tensor": [[-2.13, -0.66, 0.15], [-0.62, -2.06, 0.22], [0.09, 0.23, -1.3]]}, {"site": "O10", "mean": -1.81, "tensor": [[-1.74, -0.32, 0.46], [-0.36, -1.72, 0.21], [0.48, 0.23, -1.98]]}, {"site": "O11", "mean": -1.78, "tensor": [[-1.19, 0.1, -0.5], [0.08, -1.75, -0.35], [-0.51, -0.4, -2.39]]}, {"site": "O12", "mean": -1.74, "tensor": [[-1.64, -0.04, 0.06], [-0.05, -1.47, 0.53], [0.05, 0.53, -2.1]]}, {"site": "O13", "mean": -1.71, "tensor": [[-1.29, 0.33, -0.15], [0.3, -2.56, 0.14], [-0.18, 0.19, -1.28]]}, {"site": "O14", "mean": -1.8, "tensor": [[-2.35, 0.37, -0.11], [0.33, -1.41, 0.04], [-0.19, 0.06, -1.65]]}, {"site": "O15", "mean": -1.75, "tensor": [[-2.38, 0.54, 0.23], [0.53, -1.53, -0.3], [0.27, -0.28, -1.34]]}, {"site": "O16", "mean": -1.82, "tensor": [[-1.48, -0.11, 0.06], [-0.12, -1.99, -0.69], [0.09, -0.68, -1.99]]}]}, "structure": {"cell": {"a": 8.863, "b": 9.179, "c": 9.051, "alpha": 69.04, "beta": 89.92, "gamma": 89.34}, "sites": [["Sr", "2i", 0.2405, 0.198, 0.3172], ["Sr", "2i", 0.2637, 0.6141, 0.8951], ["Mn", "2i", 0.1042, 0.7423, 0.483], ["Mn", "2i", 0.216, 0.9006, 0.1138], ["Mn", "2i", 0.2635, 0.383, 0.6225], ["Mn", "2i", 0.424, 0.0083, 0.7459], ["P", "2i", 0.074, 0.5315, 0.2721], ["P", "2i", 0.0802, 0.9529, 0.7318], ["P", "2i", 0.4269, 0.2186, 0.9656], ["P", "2i", 0.4383, 0.7466, 0.5502], ["O", "2i", 0.0655, 0.8087, 0.6823], ["O", "2i", 0.0763, 0.9632, 0.2981], ["O", "2i", 0.0931, 0.3985, 0.4397], ["O", "2i", 0.0949, 0.4389, 0.7641], ["O", "2i", 0.1165, 0.8931, 0.9084], ["O", "2i", 0.1533, 0.4749, 0.1529], ["O", "2i", 0.1502, 0.6795, 0.2805], ["O", "2i", 0.2018, 0.0629, 0.6314], ["O", "2i", 0.3116, 0.6234, 0.5903], ["O", "2i", 0.3278, 0.1064, 0.0988], ["O", "2i", 0.3809, 0.2073, 0.8057], ["O", "2i", 0.3907, 0.8852, 0.402], ["O", "2i", 0.4151, 0.383, 0.9633], ["O", "2i", 0.4077, 0.8426, 0.9938], ["O", "2i", 0.4089, 0.3229, 0.469], ["O", "2i", 0.4532, 0.7999, 0.6936]], "relaxed_in": "r²SCAN+U (U = 1.7 eV on Mn)", "starting_structure": "a calculated one from the Materials Project"}, "ground_state": {"method": "r²SCAN+U", "program": "dft", "energy_above_hull_meV_per_atom": 0, "magnetic_order": "ferrimagnetic"}, "notes_on_the_results": {"notes": ["The remaining notes are on the crystal's structure and ground state.", "Its opposed Mn moments are equal, as in an antiferromagnet, and it counts as ferrimagnetic only because no symmetry relates their sites."]}, "run_times": {"this_property": ["HSE06 single point (52 atoms, 8 k-points, spin-polarised): 2.0 min on 16 vCPUs (Intel Xeon).", "HSE06 DFPT permittivity and Born charges with their ground state (52 atoms, 8 k-points, further k-points of its own for the field's response, spin-polarised): 36 min on 32 vCPUs (Intel Xeon).", "Together these used 20 vCPU-hours."]}}